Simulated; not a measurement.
{"formula": "Ti4AgIn3", "space_group": "I4/mmm", "property": "optical response and colour of a metal", "method": {"name": "r²SCAN", "program": "dft", "known_error": "In our tests on 21 metals, its reflectance near 633 nm missed the measured one by 4 percentage points in the median, but by 19 to 28 in copper, TiN and AuAl₂, and in an earlier test by 38 in VN."}, "notes": ["The spectrum is that of independent particles, without local fields or spin–orbit coupling. The free electrons' damping isn't calculated, but taken as 0.1 eV. The transitions between bands are smeared by 0.1 eV, and their lifetimes, which would smooth peaks and dips, are left out.", "A reflectance is a flat surface's at normal incidence, and the colour is that of its mirror reflection in daylight. They and ε are means over polarisations. The film is free-standing and has that mean ε, and the sunlight is AM1.5G. The sphere is far smaller than the wavelength, and a value for a range is a mean over photon energy.", "These are the figures of the magnetic order that is given, and can change much with that order. The plasma energy and colour can be far off if the moments are false.", "The lowest plasmon is taken as the first energy at which ε₁ rises through zero with an ε₂ under 2, or under 5 if that zero is sharp. The strongest peak of energy loss can lie far higher. Over 8 eV ε₁ often grazes zero, so the plasmon can be many eV wide, and another zero could have counted. Its energy hasn't been tested against measurement.", "The remaining notes are on the crystal's structure and ground state.", "r²SCAN can give a metal moments that are too large, or that the real one lacks, and can choose the wrong order."], "values": {"unscreened_plasma_energy_of_free_electrons_eV": 2.69, "least_unscreened_plasma_energy_over_polarisations_eV": 1.5, "polarisation_of_plasmon_and_onset": "across c", "lowest_plasmon_eV": 13.32, "interband_onset_eV": null, "reflectance_percent": {"450 nm": 48, "550 nm": 50, "633 nm": 53, "650 nm": 53}, "permittivity_at_633_nm": {"ε1": 1.2, "ε2": 19}, "interband_ε2": {"0.5 eV": 27, "0.75 eV": 43, "1 eV": 41, "1.25 eV": 28, "1.5 eV": 24, "2 eV": 19, "3 eV": 13, "5 eV": 15}, "colour_CIELAB": {"L*": 76, "a*": 1, "b*": 2, "C*": 2}, "sunlight_absorbed_by_an_opaque_piece_percent": 46, "daylight_through_a_10_nm_film_percent": 26, "width_of_hyperbolic_range_eV": 0.0, "absorption_of_a_small_sphere_in_water_um2_per_um3": {"400 to 700 nm": 16, "700 to 1350 nm": 5.2}, "mean_interband_ε2_from_800_to_2500_nm": 34}, "structure": {"cell": {"a": 4.162, "c": 17.341}, "sites": [["Ti", "8g", 0, 0.5, 0.1224], ["Ag", "2a", 0, 0, 0], ["In", "2b", 0, 0, 0.5], ["In", "4e", 0, 0, 0.2498]], "relaxed_in": "r²SCAN", "starting_structure": "a calculated one from the Alexandria database"}, "ground_state": {"method": "r²SCAN", "program": "dft", "energy_above_hull_meV_per_atom": 0, "magnetic_order": "antiferromagnetic"}, "notes_on_the_results": {"notes": ["The free electrons' plasma energy is 2.69 eV (3.1 across c and 1.5 along c). The plasmon is given for light polarised across c, where the crystal conducts best. That polarisation's ε₁ first rises through zero at 0.53 eV, but with an ε₂ of 35 that is too damped to count as a plasmon. The lowest zero that is sharp, or has little loss, is the plasmon at 13.32 eV.", "Up to 8 eV, the mean ε₂ of the transitions between bands has local peaks of 46 at 0.9 eV and 15 at 5.1 eV. For light polarised across c, the ε₂ of the transitions between bands is already over 1 at 0.3 eV, the lowest energy that is looked at, so no onset is given. A clear window, in which it stays under 1 just above the plasmon, is looked for only where the plasmon lies under 5 eV.", "At 633 nm, by axis, ε is 3.2 + 20i across c and −2.6 + 17i along c. Depending on the polarisation, it reflects 52% across c and 55% along c, a contrast of 3 points.", "Between 0.5 and 5 eV, a small sphere of it in water absorbs with its most prominent peak at 3.32 eV, where its cross-section for each volume is 35 μm² per μm³ and ε is −0.13 + 7.3i. The sphere's plasmon needs ε₁ near −3.5 and a small ε₂.", "From 1.46 eV to 2.54 eV, ε₁ is negative for one polarisation and positive for another, and that is the widest of several such stretches. But to count as hyperbolic it has to be larger in size than ε₂ in both, and no such range is 0.05 eV wide. Within that stretch it comes nearest at 1.84 eV, where ε is 4.6 + 21i across c and −3.3 + 20i along c."]}, "run_times": {"this_property": ["r²SCAN single point with independent-particle optics (8 atoms, 576 k-points, 119 bands, k·p interpolation between the k-points, spin-polarised): 4.4 min on 4 vCPUs (Intel Xeon)."]}}